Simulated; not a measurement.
{"property": "the formation energy and dipole of a step, from a vicinal face", "crystal": "WSi₂, in the C11b structure", "terrace": "(110)", "step": "the step along [3-31]", "vicinal_face": "(2 1 -3)", "PBEsol_sizes_ang": {"terraces' width": 3.39, "step's period": 7.84, "step's height": 2.27}, "series": ["The step along [3-31] on WSi₂(110), by the terraces' width", "The step along [3-31] between (110) terraces, on the (2 1 -3) faces of C11b crystals, by the crystal"], "method": "Plane-wave PAW DFT in VASP 6.6.1, in r²SCAN+rVV10, PBEsol, RPBE and LDA, with the datasets Si and W_sv (made for PBE), a cutoff of 400 eV and 0.3 eV of first-order Methfessel–Paxton smearing, from which the energies are extrapolated to none. In rVV10, b is 11.95. PBEsol relaxed the atoms, keeping their symmetry, until no force passed 0.007 eV/Å, with rough real-space projectors and 22 k-points in the whole zone. Each method's energy is a single point on that structure, stretched to the method's own bulk lattice, on 122 k-points in PBEsol and as dense a mesh in the others. Each slab's energy includes a small correction for the truncation of its Ewald sum. The runs have no spin. There is no spin–orbit, zero-point or thermal term. No reconstruction was tried, though some real faces and edges have one.", "definitions": "A vicinal face is a regular staircase of terraces and steps, each one layer high. The step's energy is the face's energy less that of its terraces, for each period or length of step, so it includes the steps' interaction at this spacing. The terraces' part is read from a straight line through the energies of relaxed flat slabs of 4 to 11 layers, whose single points have 625 k-points, at as many W atoms for the area projected on the terrace. That fit, and the mean that gives the terrace's work function, weight the thicker slabs more. No edge with partly filled rows or swapped atoms was tried. The dipole is the fall in the work function from the flat terrace's, times the face's area for each period of step and the vacuum's permittivity, and is positive with its positive end outward. Each slab was cut from the bulk crystal with a centre of inversion, so that its two faces are alike, and no atom is held. Lengths are in Å, and atoms are listed from the outermost in. Neighbours are those within 3.13 Å as cut. An atom's move and the mean change in its distances to them are from the slab as cut. Its d centre is the mean energy of its filled d states, relative to the Fermi level.", "known_errors": "This method missed our check against 13 measured step energies, some of which are free energies at high temperature. r²SCAN+rVV10's median error was 17% (PBEsol 11%, LDA 14%, RPBE 41%), within our mark of 20%, but only 61% of clearly different pairs came in the right order, where we asked for 80%. Its eight values on Cu, Ag, Pt and Pb were all within 20%, and two on TiN(100) within 31%. On Nb(110) it was five times the measured value, whose surface probably held oxygen. Its dipoles were 28% under the measured one on Cu(111), and 76% under on Pt(111). In PBEsol tests, steps' energies on Cu(111), Cu(100), Ru(0001), Mo(110) and Ir(111) stayed within ±1.5% in slabs 16 to 24 Å thick. Al's were up to 17% higher at 18 Å than at 24 Å with a denser k-mesh and wider smearing, and their dipoles were up to 3.5 times as large, or of the other sign. From 24 to 36 Å, four of Al's then stayed within ±3%, though their dipoles still moved by 10 to 28%. One on Ir(110) varied by ±9% from 18 to 30 Å, one on Pb(100) by ±10% from 18 to 24 Å, and one on Pb(111) by ±13% from 18 to 36 Å. On wide terraces of Cu and Ag, a k-mesh 1.7 times as dense each way moved them by 1 to 3%. Relaxing in each method moved those on Cu, Ru, Mo and TiN(100) by at most 0.5%. None of 13 steps found a lower structure when shaken in a cell twice as long.", "step_energy_meV_per_period": {"r²SCAN+rVV10": 1389, "PBEsol": 1364, "RPBE": 1107, "LDA": 1385}, "step_energy_meV_per_ang": {"r²SCAN+rVV10": 177.1, "PBEsol": 173.9, "RPBE": 139.6, "LDA": 177.3}, "agreement": "The methods agree on its sign, and their range is 22% of their mean.", "changes_in_PBEsol's_energy_per_period_in_numerical_checks": {"a slab about 13 Å thick in place of 18": "+22 meV (2%)", "a k-mesh about 1.25 times as coarse each way": "+0 meV (0%)", "the two flat slabs of the nearest thicknesses in place of the line through all": "-8 meV (1%)"}, "trial_with_spin": "In r²SCAN+rVV10, on the relaxation's k-mesh and begun with 1 μB on each transition-metal atom, the thinner slab kept no moment over 0.05 μB.", "vicinal_face's_surface_energy_J_per_m2": {"r²SCAN+rVV10": 2.95, "PBEsol": 2.809, "RPBE": 2.314, "LDA": 2.871}, "vicinal_face's_work_function_eV": {"r²SCAN+rVV10": 4.34, "PBEsol": 4.35, "RPBE": 4.16, "LDA": 4.52}, "step_dipole_debye_per_period": {"r²SCAN+rVV10": -0.039, "PBEsol": 0.027, "RPBE": 0.007, "LDA": 0.027}, "change_in_PBEsol's_dipole_on_the_thinner_slab": "+0.002 debye (6%)", "in_PBEsol": {"missing_neighbours_per_period_beyond_the_terraces'": 6.0, "fall_in_the_step's_energy_by_relaxation_meV_per_period": 217, "slab": {"face": "(2 1 -3)", "atoms": {"W": 12, "Si": 24}, "thickness_in_the_terrace's_layers": 8.0, "cell_ang": [[7.842, 0.0, 0.0], [-1.949, 4.077, 0.0], [0.0, 0.0, 25.8]], "upper_face's_atoms_that_lack_neighbours": ["Si at 3.37 2.23 19.80; 6 neighbours; moved by +0.08 +0.06 -0.01; bonds -0.4%", "Si at 0.63 2.26 19.68; 6 neighbours; moved by -0.04 +0.08 -0.13; bonds -1.2%", "W at 5.92 2.24 19.66; 6 neighbours; moved by +0.02 +0.06 -0.15; bonds -3.7%; d centre -2.29 eV", "Si at 4.56 0.31 18.72; 9 neighbours; moved by -0.03 +0.02 +0.17; bonds +0.5%", "Si at 7.19 0.32 18.65; 9 neighbours; moved by -0.01 +0.02 +0.10; bonds +0.0%", "W at 1.96 0.35 18.51; 9 neighbours; moved by -0.02 +0.05 -0.04; bonds -0.3%; d centre -2.70 eV"]}}, "terrace's_surface_energy_J_per_m2": {"r²SCAN+rVV10": 2.713, "PBEsol": 2.556, "RPBE": 2.132, "LDA": 2.613}, "terrace's_work_function_eV": {"r²SCAN+rVV10": 4.3, "PBEsol": 4.38, "RPBE": 4.17, "LDA": 4.56}, "bulk_lattices_ang": {"r²SCAN+rVV10": {"a": 3.209, "c": 7.799}, "PBEsol": {"a": 3.204, "c": 7.819}, "RPBE": {"a": 3.242, "c": 7.893}, "LDA": {"a": 3.194, "c": 7.792}}, "run_times": ["r²SCAN+rVV10 fit of a bulk lattice, in VASP (3 atoms): 1,597 s on 16 vCPUs (AMD EPYC).", "PBEsol fit of a bulk lattice, in VASP (3 atoms): 336 s on 16 vCPUs (AMD EPYC).", "RPBE fit of a bulk lattice, in VASP (3 atoms): 430 s on 16 vCPUs (AMD EPYC).", "LDA fit of a bulk lattice, in VASP (3 atoms): 586 s on 16 vCPUs (Intel Xeon).", "PBEsol relaxation of a slab, in VASP, 2 runs (33 to 36 atoms): 346 to 1,231 s each on 32 vCPUs (AMD EPYC).", "r²SCAN+rVV10 single point of a slab, in VASP, 2 runs (33 to 36 atoms): 1,377 to 5,245 s each on 32 vCPUs (AMD EPYC).", "PBEsol relaxation of a slab, in VASP, 8 runs (12 to 30 atoms): 334 to 2,693 s each on 16 vCPUs (AMD EPYC).", "r²SCAN+rVV10 single point of a slab, in VASP, 8 runs (12 to 30 atoms): 374 to 8,452 s each on 16 vCPUs (AMD EPYC, Intel Xeon).", "PBEsol single point of a slab, in VASP, 3 runs (33 to 36 atoms): 476 to 1,789 s each on 32 vCPUs (AMD EPYC).", "PBEsol single point of a slab, in VASP, 8 runs (12 to 30 atoms): 338 to 1,881 s each on 16 vCPUs (AMD EPYC).", "RPBE single point of a slab, in VASP, 2 runs (33 to 36 atoms): 748 to 1,084 s each on 32 vCPUs (Intel Xeon).", "RPBE single point of a slab, in VASP, 7 runs (12 to 30 atoms): 368 to 2,678 s each on 16 vCPUs (AMD EPYC, Intel Xeon).", "LDA single point of a slab, in VASP, 2 runs (33 to 36 atoms): 468 to 1,688 s each on 32 vCPUs (AMD EPYC).", "LDA single point of a slab, in VASP, 7 runs (12 to 30 atoms): 410 to 2,634 s each on 16 vCPUs (AMD EPYC)."]}